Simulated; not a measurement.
{"formula": "C20H34N6NiO4", "space_group": "P-1", "property": "Bader charges", "method": {"name": "r²SCAN+rVV10, with Bader's analysis of the density", "program": "our DFT code", "known_error": "In our tests on over 100 crystals, our DFT code's and VASP's mean charges of an element differed by 0.01 e in the median, and by about 0.3 e at most, in perchlorates, where our DFT code's match a calculation with all the electrons."}, "notes": ["Sites are numbered by element in the order of the structure's list, and are given only where an element's atoms differ by 0.05 e or more.", "A Bader charge is not an oxidation state: in a salt it's usually smaller, and in an alloy it also counts how the atoms share the space.", "Our own script averages the atoms' charges, and gives any maximum of the density on a bond between two like atoms of a non-metal or metalloid to those atoms.", "The remaining notes are on the crystal's structure and ground state.", "Without a U, the gap in r²SCAN+rVV10 of a compound with moments on an open d shell can be several times too narrow.", "r²SCAN+rVV10 can choose the wrong magnetic order, or give one to a crystal that really has none."], "caution": "The crystal's structure or ground state is in some doubt; see the notes after the results.", "values": {"mean_charges_e": {"N": -1.12, "H": 0.08, "Ni": 1.21, "C": 0.4, "O": -1.27}, "charges_of_unlike_sites_e": {"N1": -1.12, "N2": -1.17, "N3": -1.07, "H1": 0.45, "H2": 0.05, "H3": 0.04, "H4": 0.01, "H5": 0.03, "H6": 0.03, "H7": 0.01, "H8": 0.02, "H9": 0.03, "H10": 0.05, "H11": 0.38, "H12": -0.01, "H13": 0.02, "H14": 0.02, "H15": 0.03, "H16": 0.06, "H17": 0.06, "C1": 0.71, "C2": 0.71, "C3": -0.01, "C4": 0.36, "C5": 0.32, "C6": 1.73, "C7": 0.33, "C8": -0.05, "C9": -0.04, "C10": -0.05}, "mean_basin_volumes_Å3": {"N": 10.2, "H": 6.1, "Ni": 8.9, "C": 8.4, "O": 16.0}}, "structure": {"cell": {"a": 7.185, "b": 8.227, "c": 9.701, "alpha": 104.33, "beta": 96.11, "gamma": 106.98}, "sites": [["N", "2i", 0.0878, 0.2729, 0.072], ["N", "2i", 0.0768, 0.726, 0.7201], ["N", "2i", 0.202, 0.0369, 0.865], ["H", "2i", -0.021, 0.3009, 0.0138], ["H", "2i", -0.0078, 0.9286, 0.6731], ["H", "2i", 0.128, 0.4932, 0.2534], ["H", "2i", 0.0964, 0.3919, 0.6149], ["H", "2i", 0.1362, 0.2382, 0.7967], ["H", "2i", 0.2245, 0.3267, 0.2856], ["H", "2i", 0.245, 0.6342, 0.8571], ["H", "2i", 0.2431, 0.534, 0.5302], ["H", "2i", 0.2345, 0.9309, 0.6482], ["H", "2i", 0.3128, 0.4788, 0.0288], ["H", "2i", 0.3235, 0.0164, 0.9122], ["H", "2i", 0.3581, 0.4542, 0.6584], ["H", "2i", 0.3813, 0.7706, 0.7645], ["H", "2i", 0.3927, 0.3224, 0.0944], ["H", "2i", 0.3937, 0.2697, 0.8291], ["H", "2i", 0.3881, 0.218, 0.4093], ["H", "2i", 0.4121, 0.6928, 0.3416], ["Ni", "1a", 0, 0, 0], ["C", "2i", 0.0991, 0.3497, 0.2291], ["C", "2i", 0.1254, 0.9063, 0.7178], ["C", "2i", 0.2351, 0.5012, 0.6322], ["C", "2i", 0.2424, 0.6632, 0.7523], ["C", "2i", 0.2558, 0.2252, 0.8684], ["C", "2i", 0.2728, 0.8937, 0.2064], ["C", "2i", 0.2746, 0.3379, 0.0228], ["C", "2i", 0.3874, 0.9491, 0.3596], ["C", "2i", 0.4368, 0.1227, 0.4496], ["C", "2i", 0.4512, 0.8272, 0.412], ["O", "2i", 0.2309, 0.0152, 0.1637], ["O", "2i", 0.229, 0.7344, 0.1336]], "relaxed_in": "r²SCAN+rVV10", "starting_structure": "a measured one from the Crystallography Open Database"}, "ground_state": {"method": "r²SCAN+rVV10", "program": "our DFT code", "energy_above_hull_meV_per_atom": 131, "magnetic_order": "ferromagnetic", "kind_of_order_is_decided_in_this_method": false}, "notes_on_the_results": {"notes": ["The basins leave out 2% of the cell, where the density is under 0.001 electrons per bohr³.", "The remaining notes are on the crystal's structure and ground state.", "Its volume ends 7% smaller than in the measured structure from which it began. The calculation leaves out thermal and zero-point expansion.", "The magnetic order is undecided, since the lowest states are too close to rank with confidence. The spins lie 7.2 Å or more apart and hardly couple, so they would be paramagnetic at all but the lowest temperatures."]}, "run_times": {"this_property": ["Our DFT code, r²SCAN+rVV10 single point with Bader charges (65 atoms, 80 k-points, spin-polarised): 1.9 min on 16 vCPUs (AMD EPYC)."]}}